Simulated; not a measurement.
{"formula": "Bi2SbSe3", "space_group": "P-3m1", "property": "phonon spectrum", "method": {"name": "harmonic phonons by finite displacements in r²SCAN+rVV10", "program": "The DFT code for the forces and phonopy 4.13 for the interpolation, with our own scripts for the force constants and sums", "known_error": "In our tests on crystals that r²SCAN makes metals without moments, the entropy at 298 K was typically 2% from the measured one and at worst 13% too low (13 crystals), the highest optical frequency at Γ, without any longitudinal shift, typically 4% and at worst 14% (14), and the zone's boundary wasn't tested."}, "notes": ["The force constants are from frozen waves at 4 distinct wavevectors, on a superlattice that is at least 8 Å across. One 10.5 Å across wasn't run, since it might have passed our limits on one calculation's memory, time or number of runs. The softest waves were calculated again with more k-points.", "The electrons are smeared by 0.15 eV, which weakens any anomaly that comes from the Fermi surface.", "The sums over the modes are given whether or not the crystal survives to each temperature, and leave out anharmonicity, thermal expansion and the electrons' part.", "The k-points can move a metal's low modes far: in our tests a denser mesh raised one by half in one metal, and made a large imaginary one real in another.", "An instability that the Fermi surface causes between the calculated wavevectors could be missed, as could a weak one to a uniform strain.", "The Debye temperature is that of a Debye spectrum with the same mean frequency, and can lie far from the usual one, which rests on the sound waves.", "The dispersion's lines are in the reciprocal axes of the conventional cell, and run from Γ up to the wave that doubles the primitive cell. A point with * is interpolated, which is least sure for the lowest branches, and can make a real mode imaginary. On a superlattice under 10 Å across, a low mode with * can be off by half or more, as one was in our test of HfVGe.", "The vibrations are calculated without spin–orbit coupling, which can shift them with such heavy atoms."], "caution": "Some of these results are doubtful; see the notes after them.", "structure": {"cell": {"a": 4.172, "c": 23.536}, "sites": [["Bi", "2c", 0, 0, 0.1242], ["Bi", "2d", "1/3", "2/3", 0.2867], ["Sb", "2d", "1/3", "2/3", 0.5334], ["Se", "2c", 0, 0, 0.3527], ["Se", "2d", "1/3", "2/3", 0.059], ["Se", "2d", "1/3", "2/3", 0.794]], "relaxed_in": "r²SCAN+rVV10", "starting_structure": "a calculated one, made by putting other elements into a structure from the Materials Project or the Crystallography Open Database and relaxing it with the learned potential PET-OMat"}, "values": {"has_imaginary_modes": false, "highest_frequency_cm-1": 195, "optical_frequencies_at_gamma_cm-1": [15, 15, 23, 26, 26, 32, 40, 40, 40, 40, 68, 71, 82, 82, 88, 88, 131, 131, 134, 134, 136, 136, 138, 138, 149, 157, 164, 164, 166, 175, 178, 179, 195], "frequencies_at_zone_boundary_cm-1": {"A": [11, 11, 11, 11, 13, 15, 26, 26, 34, 39, 39, 40, 40, 67, 71, 82, 82, 87, 87, 131, 131, 134, 134, 136, 136, 138, 138, 153, 157, 164, 164, 169, 173, 178, 179, 195], "M": [40, 41, 45, 46, 51, 52, 54, 56, 56, 56, 71, 72, 72, 87, 89, 89, 91, 94, 94, 119, 122, 124, 124, 133, 133, 134, 134, 143, 144, 154, 155, 155, 157, 161, 162, 176], "L": [40, 41, 46, 46, 52, 53, 54, 55, 56, 56, 71, 72, 73, 87, 89, 89, 91, 93, 95, 118, 122, 124, 124, 132, 133, 134, 136, 143, 145, 154, 155, 155, 157, 160, 162, 176]}, "dispersion_cm-1": {"(ζ, 0, 0)": {"ζ = 0": [0, 0, 0, 15, 15, 23, 26, 26, 32, 40, 40, 40, 40, 68, 71, 82, 82, 88, 88, 131, 131, 134, 134, 136, 136, 138, 138, 149, 157, 164, 164, 166, 175, 178, 179, 195], "ζ = 1/4*": [26, 33, 36, 40, 43, 44, 45, 45, 48, 49, 63, 63, 64, 80, 81, 103, 105, 109, 110, 119, 123, 125, 127, 128, 129, 135, 136, 138, 143, 158, 160, 161, 163, 165, 165, 182], "ζ = 1/2": [40, 41, 45, 46, 51, 52, 54, 56, 56, 56, 71, 72, 72, 87, 89, 89, 91, 94, 94, 119, 122, 124, 124, 133, 133, 134, 134, 143, 144, 154, 155, 155, 157, 161, 162, 176]}, "(ζ, ζ, 0)": {"ζ = 0": [0, 0, 0, 15, 15, 23, 26, 26, 32, 40, 40, 40, 40, 68, 71, 82, 82, 88, 88, 131, 131, 134, 134, 136, 136, 138, 138, 149, 157, 164, 164, 166, 175, 178, 179, 195], "ζ = 1/3*": [45, 45, 45, 46, 53, 53, 62, 62, 65, 66, 80, 80, 83, 94, 94, 113, 113, 114, 114, 114, 114, 125, 127, 127, 128, 128, 130, 130, 132, 144, 144, 149, 149, 158, 162, 162], "ζ = 1/2": [40, 41, 45, 46, 51, 52, 54, 56, 56, 56, 71, 72, 72, 87, 89, 89, 91, 94, 94, 119, 122, 124, 124, 133, 133, 134, 134, 143, 144, 154, 155, 155, 157, 161, 162, 176]}, "(0, 0, ζ)": {"ζ = 0": [0, 0, 0, 15, 15, 23, 26, 26, 32, 40, 40, 40, 40, 68, 71, 82, 82, 88, 88, 131, 131, 134, 134, 136, 136, 138, 138, 149, 157, 164, 164, 166, 175, 178, 179, 195], "ζ = 1/4*": [6, 6, 7, 14, 14, 20, 26, 26, 33, 39, 39, 40, 40, 67, 71, 82, 82, 88, 88, 131, 131, 134, 134, 136, 136, 138, 138, 151, 157, 164, 164, 167, 174, 178, 179, 195], "ζ = 1/2": [11, 11, 11, 11, 13, 15, 26, 26, 34, 39, 39, 40, 40, 67, 71, 82, 82, 87, 87, 131, 131, 134, 134, 136, 136, 138, 138, 153, 157, 164, 164, 169, 173, 178, 179, 195]}}, "density_of_states": {"bin_width_cm-1": 10, "percent_of_modes": [0, 0, 2, 4, 13, 8, 5, 5, 4, 3, 6, 5, 10, 12, 4, 9, 6, 2, 1, 0]}, "mean_frequency_cm-1": 102, "mean_frequency_by_element_cm-1": {"Bi": 72, "Sb": 108, "Se": 120}, "debye_temperature_of_the_mean_frequency_K": 196, "widest_gap_cm-1": 0, "zero_point_energy_meV_per_atom": 19.0, "vibrational_free_energy_meV_per_atom": {"50 K": 17, "100 K": 9, "200 K": -21, "298 K": -63, "600 K": -237, "1000 K": -527}, "vibrational_entropy_J_per_K_mol_atoms": {"50 K": 8.9, "100 K": 20.8, "200 K": 36.3, "298 K": 45.9, "600 K": 63.1, "1000 K": 75.8}, "isochoric_heat_capacity_J_per_K_mol_atoms": {"50 K": 13.2, "100 K": 20.5, "200 K": 23.7, "298 K": 24.4, "600 K": 24.8, "1000 K": 24.9}, "isochoric_specific_heat_at_298_K_J_per_g_K": 0.188, "mean_on_site_force_constant_N_per_m": {"Bi": 81, "Sb": 109, "Se": 71}, "rms_displacement_along_one_axis_at_298_K_Å": {"Bi": 0.114, "Sb": 0.134, "Se": 0.106}, "rms_displacement_along_one_axis_at_0_K_Å": {"Bi": 0.037, "Sb": 0.044, "Se": 0.045}, "rms_displacement_by_axis_at_298_K_Å": {"Bi": {"c": 0.133, "perpendicular to c": 0.103}, "Sb": {"c": 0.164, "perpendicular to c": 0.116}, "Se": {"c": 0.118, "perpendicular to c": 0.1}}}, "ground_state": {"method": "r²SCAN+rVV10", "program": "dft", "energy_above_hull_meV_per_atom": 5, "magnetic_order": "none"}, "notes_on_the_results": {"notes": ["The zone's boundary is listed only where a wave doubles the cell. The softest mode there has 68% of its kinetic energy on Bi and 32% on Se, and moves the atoms mostly perpendicular to c.", "The spectrum has no gap wider than 6 cm⁻¹.", "The displacements are rough, since they rest on long waves that slide layers, chains or molecules past one another.", "It's calculated as a metal, without LO–TO splitting, so if the real crystal has a gap, the top of each band of modes may be too low.", "The remaining notes are on the crystal's structure and ground state.", "Spin–orbit coupling takes the ground state's density of states at the Fermi level from 0.04 to 0.10 per eV per atom."]}, "run_times": {"this_property": ["r²SCAN+rVV10 single point, 50 runs: from 9 s (12 atoms, 288 k-points) to 3.6 min (24 atoms, 512 k-points) on 16 vCPUs, summing to 74 min.", "phonopy, phonon spectrum and thermal properties from given force constants (12 atoms): 2 s on 4 vCPUs (Intel Xeon).", "phonopy, phonon density of states from given force constants (12 atoms): 2 s on 4 vCPUs (Intel Xeon).", "phonopy, phonon dispersion from given force constants (12 atoms): 1 s on 4 vCPUs (Intel Xeon).", "Together these used 20 vCPU-hours."]}}